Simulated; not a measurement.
{"formula": "Y5Ru4Sn", "space_group": "P4/mmm", "property": "plasma frequency and Fermi velocity", "method": {"name": "r²SCAN", "program": "The DFT code and BoltzTraP2 26.3.1", "known_error": "In our tests on 28 metals, its plasma frequencies missed the measured ones by 13% in the median and were mostly too high, most of all in the magnets Fe and FeSn, at 1.7 and 2.6 times the measured."}, "notes": ["BoltzTraP2 interpolated the bands from 630 irreducible k-points. The sums over the Fermi surface are at 300 K, without spin–orbit coupling. The plasma frequency is Drude's, unscreened. All electrons are taken to have one mean free path λ, which isn't calculated. Correlations that make electrons heavier are left out."], "structure": {"cell": {"a": 3.432, "c": 17.789}, "sites": [["Y", "1a", 0, 0, 0], ["Y", "2g", 0, 0, 0.1885], ["Y", "2g", 0, 0, 0.3753], ["Ru", "2h", 0.5, 0.5, 0.0952], ["Ru", "2h", 0.5, 0.5, 0.2861], ["Sn", "1d", 0.5, 0.5, 0.5]], "relaxed_in": "r²SCAN", "starting_structure": "a calculated one from the Alexandria database"}, "values": {"plasma_frequency_eV": 4.99, "rms_fermi_velocity_1e5_m_per_s": 6.72, "resistivity_times_mean_free_path_1e-16_ohm_m2": 13.9, "lowest_plasma_frequency_eV": 3.11, "highest_plasma_frequency_eV": 5.71, "resistivity_times_mean_free_path_along_best_axis_1e-16_ohm_m2": 10.7, "resistivity_times_mean_free_path_along_worst_axis_1e-16_ohm_m2": 32.8}, "ground_state": {"method": "r²SCAN", "program": "dft", "energy_above_hull_meV_per_atom": 62, "magnetic_order": "none"}, "notes_on_the_results": {"notes": ["The plasma frequency is 5.71 eV in the ab plane and 3.11 along c, with a root mean square of 4.99. On their own k-mesh, these sums have 0.44 states per eV and atom at the Fermi level.", "The resistivity times λ is 10.7 × 10⁻¹⁶ Ω m² in the ab plane and 32.8 along c, with a harmonic mean of 13.9."]}, "run_times": {"this_property": ["r²SCAN single point with band energies (10 atoms, 256 k-points, bands at 56 k-points): 30 s on 4 vCPUs (Intel Xeon).", "r²SCAN single point with band energies, 6 runs (10 atoms, 256 k-points): from 6 s (bands at 120 k-points) to 32 s (bands at 320 k-points) on 16 vCPUs, summing to 1.7 min.", "BoltzTraP2, band interpolation and Boltzmann transport, 4 runs (10 atoms, 9 bands): from 5 s (120 irreducible k-points) to 10 s (630 irreducible k-points) on 4 vCPUs (AMD EPYC), summing to 28 s.", "Together these used 31 vCPU-minutes."]}}